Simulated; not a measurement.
{"formula": "SiS2", "space_group": "Ibam", "property": "a calculation that gave no result", "of": {"calculation": "a search for hops in a learned potential", "settings": {"ion": "S", "by": "interstitial"}}, "method": {"name": "a search for hops in a learned potential, for the crystal as relaxed in r²SCAN+rVV10", "program": "UPET 0.3.1, and the DFT code"}, "notes": ["The remaining notes are on the crystal's structure and ground state.", "The crystal lies 7 meV per atom above another structure of this formula, one from the Materials Project in space group P2_1/c, whose strongest bonds, judged by their lengths, form layers.", "A real form can lie above another if it is made at high pressure or temperature. DFT can also misrank two forms, as r²SCAN puts rutile above anatase, and hcp Co above bcc.", "The gap in r²SCAN+rVV10 is typically 20 to 30% too narrow, by our tests."], "structure": {"cell": {"a": 5.537, "b": 9.543, "c": 5.524}, "sites": [["Si", "4a", 0, 0, 0.25], ["S", "8j", 0.211, 0.1184, 0]], "relaxed_in": "r²SCAN+rVV10", "starting_structure": "a measured one from the Crystallography Open Database"}, "ground_state": {"method": "r²SCAN+rVV10", "program": "dft", "energy_above_hull_meV_per_atom": 7, "magnetic_order": "none"}, "notes_on_the_results": {"notes": ["No barrier is given for interstitial S, since the search in the learned potential failed to reach the saddle of a hop that may decide the barrier, and a second search, in PET-OMat, gave no sound path either. So DFT had no sound path to calculate. The search ran in the learned potential PET-MAD, in a supercell of 48 atoms that repeats every 11.0 Å, with the crystal's lattice held. The potential has no notion of charge. The interstitial is a pair of S atoms 2.06 Å apart that share one S site. Halfway along, and roughly relaxed by the potential in the smaller cell, 2 hops whose saddles weren't reached lie at 0.15 eV and 0.27 eV. The search broke down there, so that is no result. The search was then repeated with PET-OMat as the potential. As the potential relaxes them, without DFT, the hops that it followed to a saddle cross the crystal along c at 1.28 eV, which is at best an upper limit. That figure doesn't count as a value. Halfway along, and roughly relaxed by the potential in the smaller cell, 2 hops whose saddles weren't reached lie at 0.13 eV and 0.25 eV. The search broke down there, so that is no result. Every barrier, place, length and energy here, but the perfect crystal's, comes from structures that the learned potential relaxed and DFT didn't. Fixed settings of the search for hops, unless a run says otherwise: BFGS relaxes the defect's forms to 0.015 eV/Å or for 150 steps, whichever comes first. A band starts with 5 to 9 images between its ends, and has springs of 1 eV/Å² and the improved tangent. FIRE moves it to 0.3 eV/Å or for 25 steps, and then, with its top image climbing and looser limits for the others, to 0.04 eV/Å or for 80 steps. A band that passes a resting place is split there. A top image that hasn't settled is then moved on its own, by BFGS. A hop is given up if its ends relax to other places, if over 0.12 eV/Å is left on its top image, or if an atom jumps over 2.2 Å between images. In a larger cell BFGS relaxes each form and saddle to 0.01 eV/Å or for 110 steps, with a saddle kept from moving along its band. Any band still running 120 minutes into the search is stopped, and so is any relaxation at 180 minutes. Within one search, any second potential only recalculates the energies, with no atom moved, and its figures aren't given here."]}, "run_times": {"this_calculation": ["The learned potential PET-MAD, relaxations and nudged elastic bands for an interstitial's hops (49 atoms, minima and saddles relaxed again with 289 atoms): 21 min on 16 vCPUs (AMD EPYC).", "The learned potential PET-OMat, relaxations and nudged elastic bands for an interstitial's hops (49 atoms, at least 1 path, minima and saddles relaxed again with 289 atoms): 20 min on 16 vCPUs (Intel Xeon).", "Together these used 11 vCPU-hours."]}}